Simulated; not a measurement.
{"material": "amorphous Zr₅₀Nb₂₉Ta₁₄Ni₇", "family": "amorphous metals", "design": {"base": "Zr", "second": "Ni", "second_percent": 7, "third": "Ta", "third_percent": 14, "fourth": "Nb", "fourth_percent": 29}, "nominal_atomic_percent": {"Nb": 29.0, "Ni": 7.0, "Ta": 14.0, "Zr": 50.0}, "method": "The learned potential PET-MAD-S 1.6 cooled 6 melts of about 100 atoms (starting temperature 2200 to 2500 K) at 17 to 52 K/ps, with its pressure corrected to DFT's, to 45% of their starting temperature, and then to 300 K in a few ps. r²SCAN then relaxed each glass's atoms and volume at 0 K. So fast a quench leaves more disorder than a real glass has, and the composition may really crystallise or unmix. VASP then calculated the cells in r²SCAN at one k-point, without spin. A cell counts as relaxed if no force is over 0.15 eV/Å. For the moduli, our DFT code relaxed the atoms of each cell further, to a tolerance of 0.01 eV/Å, in r²SCAN at one k-point, at VASP's volume and with spin treated as in VASP. In the cells that gave moduli, no atom moved by more than 0.06 Å. Our DFT code then relaxed the atoms again under each of six strains, at ±1%. A cell gives no moduli if an atom then moves by over 0.15 Å. The cells that stay elastic may be stiffer than the others. A standard error from two or three cells can be far too small. One k-point is coarse for a metal, so a finer mesh could move the moduli either way. The moduli are Voigt's averages, an upper bound. Neighbours are counted within the mean of their solid-angle shells, and their means are over the atoms. The mean bond length averages each kind of bond's median. The formation energy is from the elements' crystals and molecules, whose runs had their own cutoff and k-meshes, with no correction.", "check_against_measurements": {"summary": "Against measurements on amorphous metals, this method's mean error, and its root-mean-square error in a change, were: density 3% high and 9% (31 cases); Young's modulus 9% low and 17% (58 cases, and 2 with no value). Over amorphous materials of all sorts, they were 1% high and 2% for 50 bond lengths, and 1% high and 13% for 53 coordination numbers. No formation energy or thermal conductivity was compared. Magnetisations were compared almost only for alloys rich in Fe, Co and Ni. The spins start parallel, so a dilute alloy can keep a moment here and really be no ferromagnet, as Co₄₅Y₅₅ did, with 0.12 T. Moduli for which DFT relaxed the atoms under strain, as here, weren't compared with measurements. In those that were, a learned potential proposed how the atoms shift, which relaxes them less fully, and so gives stiffer values. So this record's method is probably further below measured moduli, on average, than that comparison shows.", "properties": {"density": {"bar": "missed, with an error in a change of 9%, against a bar of 5.5% and 80% for predicting no change", "least_change_taken_as_resolved": "10%"}, "Young's modulus": {"bar": "unchecked", "least_change_taken_as_resolved": "22%"}}}, "density_g_per_cm3": {"mean": 8.369, "standard_error": 0.008, "cells": 6}, "youngs_modulus_gpa": {"mean": 67.89, "standard_error": 2.226, "cells": 3}, "mean_coordination": {"mean": 12.537, "standard_error": 0.046, "cells": 6}, "mean_bond_length_angstrom": {"mean": 3.083, "standard_error": 0.005, "cells": 6}, "formation_energy_ev_per_atom": {"mean": 0.1, "standard_error": 0.003, "cells": 6}, "reuss_lower_bound_on_youngs_modulus_gpa": 65.142, "neighbours": {"Nb": {"Nb": {"number": 3.172, "median_distance_angstrom": 2.922}, "Ni": {"number": 0.546, "median_distance_angstrom": 2.779}, "Ta": {"number": 1.851, "median_distance_angstrom": 2.926}, "Zr": {"number": 6.575, "median_distance_angstrom": 3.122}}, "Ni": {"Nb": {"number": 2.262, "median_distance_angstrom": 2.779}, "Ni": {"number": 0.286, "median_distance_angstrom": 2.605}, "Ta": {"number": 1.048, "median_distance_angstrom": 2.632}, "Zr": {"number": 6.714, "median_distance_angstrom": 2.847}}, "Ta": {"Nb": {"number": 3.833, "median_distance_angstrom": 2.926}, "Ni": {"number": 0.524, "median_distance_angstrom": 2.632}, "Ta": {"number": 1.405, "median_distance_angstrom": 2.922}, "Zr": {"number": 6.488, "median_distance_angstrom": 3.109}}, "Zr": {"Nb": {"number": 3.813, "median_distance_angstrom": 3.122}, "Ni": {"number": 0.94, "median_distance_angstrom": 2.847}, "Ta": {"number": 1.817, "median_distance_angstrom": 3.109}, "Zr": {"number": 6.587, "median_distance_angstrom": 3.25}}}, "notes_on_the_results": {"remarks": ["1 of the 6 melts showed Bragg peaks at first, and ended amorphous only when cooled again, faster.", "Cell 2 gave no elastic constants. An atom moved by over 0.15 Å under a strain of 1%, which doesn't count as elastic.", "Cell 4 gave no elastic constants. An atom moved by over 0.15 Å under a strain of 1%, which doesn't count as elastic.", "Cell 6 gave no elastic constants. An atom moved by over 0.15 Å under a strain of 1%, which doesn't count as elastic."]}, "run_times": ["tight r²SCAN relaxation in our DFT code, 6 runs (98 to 102 atoms): 60 to 182 s each on 16 vCPUs (AMD EPYC, Intel Xeon).", "r²SCAN relaxations in our DFT code at a strain of each sign, 22 runs (98 to 102 atoms): 109 to 258 s each on 16 vCPUs (AMD EPYC, Intel Xeon)."]}